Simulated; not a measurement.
{"formula": "Gd5O4(SeO3)2Cl3", "space_group": "C2/m", "property": "magnetic ground state among collinear orders", "method": {"name": "r²SCAN", "program": "dft", "known_error": "On compounds whose moments are Gd's in our tests, it told rightly whether a magnet has a net moment or is an antiferromagnet in 74 of 88, and gave a net moment to 14 of the 68 antiferromagnets. Its competing phases and elements may have used any of our builds. Put on one zero, their energies agreed within 0.13 meV per atom in nine of ten, but about one magnetic run in fifty ended in another state."}, "notes": ["The moments are spins alone, and a site's is that within a sphere whose radius is about 0.4 of its atom's shortest bond.", "A label such as Gd1 counts that element's sites, in the structure's order.", "The gap in r²SCAN is typically 20 to 30% too narrow, by our tests."], "caution": "Some of these results are doubtful; see the notes after them.", "structure": {"cell": {"a": 12.347, "b": 5.493, "c": 9.874, "beta": 89.63}, "sites": [["Gd", "2a", 0, 0, 0], ["Gd", "4i", 0.288, 0, 0.1053], ["Gd", "4i", 0.3995, 0, 0.763], ["Se", "4i", 0.0911, 0, 0.6848], ["Cl", "2d", 0, 0.5, 0.5], ["Cl", "4i", 0.1646, 0, 0.3514], ["O", "4i", 0.2228, 0, 0.7188], ["O", "8j", 0.0548, 0.2364, 0.7938], ["O", "8j", 0.1445, 0.2545, 0.0593]], "relaxed_in": "r²SCAN", "starting_structure": "a calculated one from the Open Quantum Materials Database"}, "values": {"magnetic_order": "antiferromagnetic", "kind_of_order_is_decided_in_this_method": false, "net_moment_μB_per_formula_unit": 0.0, "site_moments_μB": {"Gd1": [6.87, -6.87], "Gd2": [6.85, -6.85], "Gd3": [6.84, -6.84]}, "list_of_orders": [{"order": "the ground state's order (spins opposed in all of the Gd2–Gd2 pairs at 3.57 Å, all of the Gd2–Gd3 pairs at 3.64 Å and all of the Gd3–Gd3 pairs at 5.74 Å)", "energy_meV_per_magnetic_atom": -3.0}, {"order": "spins opposed in all of the Gd2–Gd2 pairs at 3.57 Å, all of the Gd2–Gd3 pairs at 3.64 Å and none of the Gd3–Gd3 pairs at 5.74 Å", "energy_meV_per_magnetic_atom": -2.9}, {"order": "spins opposed in half of the Gd2–Gd2 pairs at 3.57 Å, all of the Gd2–Gd3 pairs at 3.64 Å and all of the Gd3–Gd3 pairs at 5.74 Å", "energy_meV_per_magnetic_atom": -2.8}, {"order": "parallel spins", "energy_meV_per_magnetic_atom": 0}]}, "ground_state": {"method": "r²SCAN", "program": "dft", "energy_above_hull_meV_per_atom": 0}, "notes_on_the_results": {"notes": ["By their coarse meshes of k-points, the list's energies can be several meV off.", "The magnetic order is undecided, since the lowest states are too close to rank with confidence. One of them has a net moment of 7.0 μB per formula unit, and the values are for another. Spins are opposed in all of the Gd2–Gd2 pairs at 3.57 Å and in all of the Gd2–Gd3 pairs at 3.64 Å. The pairs that Cl bridges at over 140° are Gd–Cl–Gd at 5.74 Å (180°), all opposed.", "This is the lowest state found from 30 collinear starts. The list's distances and energies, per Gd, are from rougher runs with fewer k-points, on the structure relaxed from parallel spins. With the full k-points, and relaxed only where that promised a gain, this state lies 3.0 meV per Gd below parallel spins. Relaxing this order promised next to no gain, so its structure is the one to which the parallel start relaxed. The list leaves out further states, from −2.7 up."]}}